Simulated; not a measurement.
{"formula": "SnGe2F6", "space_group": "C2/c", "property": "surface energy and band edges", "of": {"face": "(1 1 0)", "termination": "F, with Ge at 0.63 Å and F at 1.12 Å beneath it as cut"}, "method": {"name": "r²SCAN+rVV10 on a slab", "program": "dft"}, "notes": ["The cut isn't flat, but goes round some atoms.", "The cut breaks no bond between nearest neighbours.", "The values leave out spin–orbit coupling.", "The remaining notes are on the crystal's structure and ground state.", "The gap of a halide in r²SCAN+rVV10 is typically 25 to 35% too narrow, by our tests."], "caution": "Some of these results are doubtful; see the notes after them.", "values": {"surface_energy_J_per_m2": null, "ionisation_energy_eV": null, "electron_affinity_eV": null}, "structure": {"cell": {"a": 10.652, "b": 9.67, "c": 7.577, "beta": 132.75}, "sites": [["Sn", "4e", 0, 0.1089, 0.25], ["Ge", "8f", 0.1555, 0.3749, 0.0901], ["F", "8f", 0.1058, 0.0701, 0.7139], ["F", "8f", 0.2062, 0.4032, 0.3788], ["F", "8f", 0.2293, 0.1965, 0.183]], "relaxed_in": "r²SCAN+rVV10", "starting_structure": "a calculated one from the Alexandria database", "slab": {"atoms": 54, "thickness_A": 18.2, "surface_cell": {"a": 7.19, "b": 7.37, "gamma": 62.7}}}, "ground_state": {"method": "r²SCAN+rVV10", "program": "dft", "energy_above_hull_meV_per_atom": 81, "magnetic_order": "none"}, "notes_on_the_results": {"notes": ["More than 3.5 Å below the face, neighbouring atoms move 0.5 Å against each other as the slab relaxes, so it may no longer be a piece of this crystal. So its figures are unreliable, and none is given as a value.", "The slab is bare and stoichiometric. A learned potential (PET-OMat) chose its cut, and r²SCAN+rVV10 relaxed it from the crystal's own positions, with its middle held.", "The remaining notes are on the crystal's structure and ground state.", "Started from a learned potential's guess instead, DFT relaxes the crystal into another form, with space group C2/c and 17.38 Å³ per atom, which is 10 meV per atom lower, and which the energy above the hull doesn't count."], "on_the_method": {"known_error": "None applies, since it gives no value."}}, "run_times": {"this_property": ["The learned potential PET-OMat, first guess at the structure, which DFT may not use (18 atoms): 17 s on 4 vCPUs (AMD EPYC).", "The learned potential PET-OMat, screening and relaxations of candidate slabs, 3 runs (at most 128 atoms): from 2.9 min (1 face) to 12 min (13 faces) on 16 vCPUs, summing to 19 min.", "r²SCAN+rVV10 relaxation in a fixed cell, 7 runs (cell with vacuum): from 26 s (36 atoms, 9 k-points, 9 steps) to 2.5 min (108 atoms, 6 k-points, 11 steps) on 16 vCPUs, summing to 9.8 min.", "r²SCAN+rVV10 single point, 10 runs: from 12 s (36 atoms, 9 k-points, cell with vacuum) to 14 min (108 atoms, 40 k-points, cell with vacuum) on 16 vCPUs, summing to 18 min.", "r²SCAN+rVV10 single point, 3 runs (18 atoms): from 10 s (36 k-points) to 14 s (48 k-points) on 4 vCPUs (AMD EPYC), summing to 37 s.", "r²SCAN+rVV10 single point with band energies, 3 runs (cell with vacuum): from 36 s (54 atoms, 9 k-points, bands at 20 k-points) to 1.9 min (108 atoms, 6 k-points, bands at 17 k-points) on 16 vCPUs (AMD EPYC), summing to 3.2 min.", "r²SCAN+rVV10 single point with band energies (18 atoms, 3×3×3 k-mesh, bands at 1 k-point): 7 s on 4 vCPUs (AMD EPYC).", "HSE06 single point with band energies (18 atoms, 3×3×3 k-mesh, bands at 4 k-points): 22 s on 16 vCPUs (AMD EPYC).", "Together these used 13 vCPU-hours.", "These runs were for 5 cuts of its faces together."]}}